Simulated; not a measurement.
{"formula": "BaCa2Ti2O7", "space_group": "I4/mmm", "property": "effective masses", "method": {"name": "r²SCAN without spin–orbit coupling or phonons, as the bare bands' conductivity masses, averaged over each edge's carriers at 300 K", "program": "The DFT code and BoltzTraP2 26.3.1", "known_error": "In our tests against HSE06 with spin–orbit coupling, r²SCAN's mean masses were 8% off for the electrons of 12 semiconductors and 13% off for the holes of nine, which were mostly too light."}, "notes": ["A carrier's mass is the harmonic mean over directions.", "The distance to the next band is the least at one k-point, among the states within 0.1 eV of the edge.", "Values are capped at 50 mₑ. A heavier mass is only rough, and the interpolation's noise can make it far too light.", "Coordinates of k are in the reciprocal axes of the conventional cell.", "The remaining notes are on the crystal's structure and ground state.", "The gap in r²SCAN is typically 20 to 30% too narrow, by our tests."], "values": {"electron_mass_mₑ": 0.69, "electron_masses_by_direction_mₑ": {"in the ab plane": 0.46, "along c": "over 50"}, "electron_density_of_states_mass_mₑ": 1.6, "effective_density_of_conduction_states_at_300_K_per_cm3": 5.2e+19, "conduction_bottom_at": "Γ", "distance_to_the_next_conduction_band_eV": 0.03, "hole_mass_mₑ": 1.7, "hole_masses_by_direction_mₑ": {"in the ab plane": 1.8, "along c": 1.7}, "hole_density_of_states_mass_mₑ": 2.8, "effective_density_of_valence_states_at_300_K_per_cm3": 1.2e+20, "valence_top_at": "zone-boundary point k = (0.5, 0.5, 0)", "distance_to_the_next_valence_band_eV": 0.0}, "structure": {"cell": {"a": 3.914, "c": 19.777}, "sites": [["Ba", "2a", 0, 0, 0], ["Ca", "4e", 0, 0, 0.1855], ["Ti", "4e", 0, 0, 0.3945], ["O", "2b", 0, 0, 0.5], ["O", "4e", 0, 0, 0.2989], ["O", "8g", 0, 0.5, 0.1052]], "relaxed_in": "r²SCAN", "starting_structure": "a calculated one, made by putting other elements into a structure from the Materials Project or the Crystallography Open Database and relaxing it with the learned potential PET-OMat"}, "ground_state": {"method": "r²SCAN", "program": "dft", "energy_above_hull_meV_per_atom": 26, "magnetic_order": "none"}, "notes_on_the_results": {"notes": ["Electrons, whose edge lies at Γ: 0.46 mₑ in the ab plane and 370 along c, with a harmonic mean of 0.69. Their density-of-states mass, with all bands and valleys, is 1.62 mₑ. At the edge's own wavevector, the next band lies 0.05 eV higher. Among the states within 0.1 eV of the edge, that vertical distance falls to about 0.03 eV."]}, "run_times": {"this_property": ["r²SCAN single point with band energies, 2 runs (12 atoms, 64 k-points): 6 s (bands at 11 k-points) and 13 s (bands at 60 k-points) on 4 vCPUs (AMD EPYC).", "r²SCAN single point with band energies, 4 runs (12 atoms, 64 k-points): from 7 s (bands at 148 k-points) to 15 s (bands at 202 k-points) on 16 vCPUs (AMD EPYC), summing to 48 s.", "BoltzTraP2, band interpolation and Boltzmann transport (12 atoms, 6 bands, 381 irreducible k-points): 31 s on 4 vCPUs (AMD EPYC).", "Together these used 16 vCPU-minutes."]}}